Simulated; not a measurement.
{"formula": "ZnInGa", "space_group": "F-43m", "property": "orbital make-up of the electronic states", "method": {"name": "r²SCAN, with Löwdin's projections of the states", "program": "our DFT code", "known_error": "In our tests on 61 crystals, our DFT code and VASP agreed within 0.05 eV on a centre and 1 point on a share nine times in ten, but another choice of orbitals often changes a share by 10 to 60% of itself, and typically moves a centre by 0.1 eV, or by 0.3 for an early metal's d and 0.7 for a metal's p."}, "notes": ["Our DFT code projects the states on free atoms' orbitals, made orthogonal by Löwdin's method, and our own script averages over energy, so counts and shares are approximate.", "A shell's centre is the mean energy of the middle 80% of its filled states, over all its element's atoms, and its marks are the means around their 10% and 90% points. Its count includes its share of the bonds, so a formally empty shell has one too.", "In our tests against measurement (in arXiv:1505.05245 and arXiv:2007.11150), r²SCAN put the d states of Zn and Cd 1.6 to 3.2 eV too high.", "Energies are from the Fermi level, and states are counted down to −17 eV. A shell may have gaps between its marks, so its centre is a mean and needn't be a level. Weight in a distant band can pull a mark far out, and the centre too.", "Densities of states are of both spins, and are converged to about 5%, except beside narrow peaks and in dips. Those at the Fermi level are averaged over about 0.1 eV, so beside a steep edge they take in its tail.", "The rest of the states lies in shells that aren't named, such as most elements' outer s, or in no orbital, as between the atoms. Most metals' empty p shells aren't projected on, so their neighbours' counts and shares take in part of that weight.", "These states are calculated without spin–orbit coupling, which would split In 5p."], "structure": {"cell": {"a": 6.287}, "sites": [["Zn", "4a", 0, 0, 0], ["In", "4c", 0.25, 0.25, 0.25], ["Ga", "4d", 0.75, 0.75, 0.75]], "relaxed_in": "r²SCAN", "starting_structure": "a calculated one from the Alexandria database"}, "values": {"filled_shells": {"Zn 3d": {"electrons_per_atom": 9.9, "centre_eV": -7.92, "lower_mark_eV": -8.1, "upper_mark_eV": -7.7}, "In 5s": {"electrons_per_atom": 1.3, "centre_eV": -5.42, "lower_mark_eV": -9.2, "upper_mark_eV": -1.4}, "In 5p": {"electrons_per_atom": 2.1, "centre_eV": -3.74, "lower_mark_eV": -8.4, "upper_mark_eV": -0.7}, "Ga 4s": {"electrons_per_atom": 1.4, "centre_eV": -5.8, "lower_mark_eV": -9.2, "upper_mark_eV": -1.5}, "Ga 4p": {"electrons_per_atom": 2.3, "centre_eV": -3.4, "lower_mark_eV": -7.9, "upper_mark_eV": -0.6}}, "states_at_the_fermi_level_per_eV_per_atom": 0.34, "mean_states_per_eV_per_atom_in_ranges_from_the_fermi_level": {"−1.5 to 0 eV": 0.34, "−0.3 to 0 eV": 0.34, "0 to 0.3 eV": 0.33, "0 to 1.5 eV": 0.35}, "shares_at_the_fermi_level_percent": {"Ga 4p": 36, "In 5p": 32, "In 5s": 10, "Ga 4s": 9, "Zn 3d": 1, "the rest": 11}, "states_at_the_fermi_level_per_eV_per_atom_of_its_element": {"Zn 3d": 0.013, "In 5s": 0.1, "In 5p": 0.32, "Ga 4s": 0.093, "Ga 4p": 0.36}}, "ground_state": {"method": "r²SCAN", "program": "our DFT code", "energy_above_hull_meV_per_atom": 45, "magnetic_order": "none"}, "notes_on_the_results": {"notes": ["Within 1.5 eV of the Fermi level the density of states, per eV and atom and averaged over about 0.1 eV, is highest (0.43) at +1.30 eV. Within 1.5 eV of the Fermi level it is lowest (0.30) at +0.50 eV."]}, "run_times": {"this_property": ["Our DFT code, r²SCAN single point with density of states (3 atoms, 10×10×10 k-mesh, 18×18×18 k-mesh for the density of states): 19 s on 4 vCPUs (Intel Xeon)."]}}